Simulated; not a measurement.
{"formula": "GdMgIn", "space_group": "P-62m", "property": "altermagnetism and spin splitting", "method": {"name": "r²SCAN", "program": "dft", "known_error": "Its classing of a given order agreed with a second analysis for all 137 antiferromagnets in our tests, so it is as sure as the calculated order and structure."}, "notes": ["The remaining notes are on the crystal's structure and ground state.", "r²SCAN can choose the wrong magnetic order in a metal."], "caution": "The crystal's structure or ground state is in some doubt; see the notes after the results.", "values": {"is_altermagnet": false, "largest_spin_moment_within_a_sphere_μB": 7.24}, "structure": {"cell": {"a": 7.581, "c": 4.692}, "sites": [["Gd", "3f", 0.4322, 0, 0], ["Mg", "3g", 0.7586, 0, 0.5], ["In", "1a", 0, 0, 0], ["In", "2d", "1/3", "2/3", 0.5]], "relaxed_in": "r²SCAN", "starting_structure": "a calculated one from the Materials Project"}, "ground_state": {"method": "r²SCAN", "program": "dft", "energy_above_hull_meV_per_atom": 0, "magnetic_order": "antiferromagnetic"}, "notes_on_the_results": {"notes": ["In the calculated order, spins are opposed in 2/3 of the Gd–Gd pairs at 3.89 Å and in none at 4.69 Å. The real crystal's pattern can be another.", "It isn't an altermagnet, since a translation takes one spin's atoms to the other's, which makes the two spins' bands the same at every k-point. None of the orders that were searched is one.", "The remaining notes are on the crystal's structure and ground state.", "In its magnetic order, a distortion strains the crystal by up to 0.2% and shifts atoms by up to 0.01 Å, which is averaged out in the structure that is given."]}}